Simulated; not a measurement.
{"material": "AlN with Sc on 41.7% of the cation sites, as a (0001) film at -1% biaxial strain", "wanted": "its permittivity, stiffness and piezoelectric constants", "series": ["AlN with n Sc on cation sites, in a cell of 48 formula units, as a film at -1% strain: the number n changes", "AlN with 20 Sc on cation sites, in a cell of 48 formula units, as a film: the strain changes"], "method": "Plane-wave PAW DFT in our DFT code, at 0 K, in a neutral periodic cell of 48 formula units, Al28Sc20N48, with a smooth cutoff centred at 570 eV (510 in HSE06). Structures were searched with the learned potential PET-MAD, and relaxed on the forces of r²SCAN+rVV10. The cations are in one fixed quasi-random arrangement. The film is a bulk cell with no surfaces, whose plane is held at this strain from the same composition's stress-free wurtzite phase (positive is tensile). Its height is free. Values in r²SCAN, PBEsol and LDA are each relaxed again in that functional, on its own lattice. Gaps are between the last filled and the first empty level on four k-points that include Γ, after a search for lower electronic states, and HSE06's are on the r²SCAN+rVV10 structures. Optical permittivities and Born charges are by perturbation theory, on k-points that our DFT code refines. The ions' harmonic response, the stiffness and the Berry phases are by finite differences on the k-point (¼, ¼, ¼).", "definitions": "Permittivities are relative and at fixed strain, stiffnesses are at fixed field, and piezoelectric constants are the proper ones. All are those of one domain, with no part from moving walls, hopping defects or a change of phase. Axis 3 is c, from a cation to the anion that it bonds along c, and the tensors are averaged about it. d33f = e33/C33 and e31f = e31 − e33·C13/C33 are a clamped film's, kt² = e33²/(e33² + ε₀·ε33·C33), and the sound speed is the longitudinal one at open circuit. Stiffnesses are the slopes of the stress in the strained state, and C13 is that of σ3. The effective polar frequency is that at which one vibration with all the Born charges' strength would give the ions' part of the permittivity. The shifts are means along axis 3, for a field or a strain along it, and linearity is tested only there. Coordinations are Hoppe's effective ones.", "known_errors": ["Mean errors of r²SCAN+rVV10 against measurements at room temperature, with marks that were set beforehand: undoped wurtzites' stiffness, 5% on 15 values (mark 10%); undoped wurtzites' piezoelectric constants, 17% on 6 values (mark 20%); undoped wurtzites' static permittivity, 8% on 5 values (mark 15%); AlScN's stiffness, 5% on 14 values (mark 10%) and 8% on 6 changes with doping (mark 50%); AlScN's piezoelectric constants e, 10% on 11 values (mark 20%) and 22% on 2 changes with doping (mark 50%); AlScN's piezoelectric constants d, 13% on 7 values (mark 30%); d33 in wurtzite alloys other than AlScN, 57% on 4 values (mark 30%), which misses; their gain in d33, 37% on 6 changes with doping (mark 50%); AlN alloys' coupling, 36% on 7 values (mark 30%) and 65% on 2 changes with doping (mark 50%), which misses; AlN alloys' sound speed, 6% on 5 values (mark 7%) and 20% on 3 changes with doping (mark 50%); AlN alloys' static permittivity, 19% on 8 values (mark 20%); wurtzites' optical permittivity, 12% on 11 values (mark 10%) and 37% on 5 changes with doping (mark 50%), which misses.", "For AlN and its alloys alone, the sizes were off by these amounts: static permittivity −35 to +15% (9 values); constants e −13 to +24% (14 values); constants d −22 to +28% (9 values); coupling −4 to +94% (7 values); stiffness −16 to +14% (19 values); optical permittivity −6 to −3% (3 values).", "Most alloys' measured values are films' or resonators', and laboratories differ by up to about half, so that error may not all be the method's. Strained films, GaN's piezoelectric constants and hosts other than AlN, GaN and ZnO weren't checked against measurements.", "Against denser k-meshes, in three alloys, the semilocal permittivities, stiffnesses and e33 moved by 0.2% at most, and the shears' e by under 2%.", "In 8 polar cells VASP, along our DFT code's patterns of shifts, differed on average by 12.6% in the ions' part of ε33, 1.2% in e33 and 0.3% in C33.", "In 12 nitride alloys, the standard deviation between two or three quasi-random arrangements was 0 to 8% in e33, 1 to 12% in d33f and 0 to 5% in ε33."], "doubts": ["Some of these results are doubtful; see the notes after them."], "phases": {"wurtzite": {"static_permittivity_33": {"r²SCAN+rVV10": 13.06, "r²SCAN": 12.95, "PBEsol": 14.16, "LDA": 14.27}, "static_permittivity_11": {"r²SCAN+rVV10": 9.67, "r²SCAN": 9.71, "PBEsol": 10.25, "LDA": 10.08}, "optical_permittivity_33": {"r²SCAN+rVV10": 5.37, "r²SCAN": 5.34, "PBEsol": 5.9, "LDA": 5.87}, "optical_permittivity_11": {"r²SCAN+rVV10": 5.12, "r²SCAN": 5.1, "PBEsol": 5.57, "LDA": 5.55}, "e33_C_per_m2": {"r²SCAN+rVV10": 2.42, "r²SCAN": 2.27, "PBEsol": 2.64, "LDA": 2.95}, "e31_C_per_m2": {"r²SCAN+rVV10": -0.78, "r²SCAN": -0.74, "PBEsol": -0.8, "LDA": -0.86}, "e15_C_per_m2": {"r²SCAN+rVV10": -0.28, "r²SCAN": -0.27, "PBEsol": -0.27, "LDA": -0.27}, "d33f_pm_per_V": {"r²SCAN+rVV10": 12.3, "r²SCAN": 11.09, "PBEsol": 15.48, "LDA": 18.03}, "e31f_C_per_m2": {"r²SCAN+rVV10": -2.5, "r²SCAN": -2.26, "PBEsol": -2.94, "LDA": -3.52}, "thickness_coupling_kt2_percent": {"r²SCAN+rVV10": 20.5, "r²SCAN": 18.0, "PBEsol": 24.6, "LDA": 29.6}, "C33_GPa": {"r²SCAN+rVV10": 197, "r²SCAN": 204, "PBEsol": 170, "LDA": 163}, "C11_GPa": {"r²SCAN+rVV10": 304, "r²SCAN": 304, "PBEsol": 288, "LDA": 302}, "C12_GPa": {"r²SCAN+rVV10": 156, "r²SCAN": 152, "PBEsol": 153, "LDA": 165}, "C13_GPa": {"r²SCAN+rVV10": 140, "r²SCAN": 137, "PBEsol": 138, "LDA": 148}, "C44_GPa": {"r²SCAN+rVV10": 94, "r²SCAN": 93, "PBEsol": 90, "LDA": 97}, "sound_speed_along_c_km_per_s": {"r²SCAN+rVV10": 8.49, "r²SCAN": 8.54, "PBEsol": 8.11, "LDA": 8.12}, "gap_eV": {"r²SCAN+rVV10": 3.74, "r²SCAN": 3.78, "PBEsol": 3.29, "LDA": 3.19, "HSE06": 4.66}, "lattice_constants_A": {"r²SCAN+rVV10": [3.275, 5.054], "r²SCAN": [3.274, 5.08], "PBEsol": [3.285, 5.018], "LDA": [3.269, 4.939]}, "what_explains_them_in_r²SCAN+rVV10": {"c_over_a": 1.543, "mean_u": 0.3935, "least_and_most_buckling_of_a_column_A": [0.36, 0.65], "volume_per_cation_site_A3": 23.47, "density_g_per_cm3": 3.43, "by_element": {"Al": {"coordination": 4.0, "bond_A": 1.907, "bader_charge_e": 2.49, "born_charge_11_33_e": [2.66, 2.79], "shift_against_N_pm_per_MV_per_cm": 0.27, "shift_against_N_pm_per_percent_of_strain": 0.96}, "Sc": {"coordination": 4.0, "bond_A": 2.068, "bader_charge_e": 1.87, "born_charge_11_33_e": [3.02, 3.19], "shift_against_N_pm_per_MV_per_cm": 0.41, "shift_against_N_pm_per_percent_of_strain": 2.19}, "N": {"coordination": 3.8, "bond_A": 1.957, "bader_charge_e": -2.24, "born_charge_11_33_e": [-2.81, -2.95]}}, "mean_stress_in_the_plane_GPa": -2.4, "effective_polar_frequency_11_33_per_cm": [610, 492], "ions'_part_of_the_permittivity_33": {"linear": 7.69, "between fields of ±1 MV/cm": 7.68}, "with_the_ions_clamped": {"e33_C_per_m2": -0.58, "C33_GPa": 350}, "ions'_part_of_e33_C_per_m2": {"linear": 3.0, "between strains of ±0.5%": 3.01}}}}, "changes": {"from": "AlN with Sc on 41.7% of the cation sites, as a (0001) film at 0% biaxial strain", "the wurtzite phase's static permittivity along c": {"r²SCAN+rVV10": -1.01, "r²SCAN": -0.92, "PBEsol": -1.27, "LDA": -1.48, "methods_agree_on_the_sign": "yes"}, "the wurtzite phase's e33, in C/m²": {"r²SCAN+rVV10": -0.46, "r²SCAN": -0.43, "PBEsol": -0.53, "LDA": -0.58, "methods_agree_on_the_sign": "yes"}, "the wurtzite phase's d33 with its plane clamped, in pm/V": {"r²SCAN+rVV10": -4.84, "r²SCAN": -4.27, "PBEsol": -6.92, "LDA": -7.99, "methods_agree_on_the_sign": "yes"}, "the wurtzite phase's thickness coupling kt², in %": {"r²SCAN+rVV10": -7.9, "r²SCAN": -7.2, "PBEsol": -9.6, "LDA": -10.1, "methods_agree_on_the_sign": "yes"}, "the wurtzite phase's C33, in GPa": {"r²SCAN+rVV10": 29, "r²SCAN": 28, "PBEsol": 28, "LDA": 27, "methods_agree_on_the_sign": "yes"}}, "r²SCAN+rVV10_structure_of_the_wurtzite_phase": {"cell_A": [[9.824, 0.0, 0.0], [0.0, 11.344, 0.0], [0.0, 0.0, 10.108]], "fractional_positions": {"Al": "0.9984 0.0048 0.9972; 0.1649 0.2425 0.9972; 0.9930 0.0054 0.5064; 0.1531 0.2522 0.5068; 0.9949 0.1675 0.7535; 0.1576 0.4117 0.7521; 0.9951 0.6700 0.2600; 0.1582 0.9216 0.2559; 0.9912 0.4960 0.5110; 0.9945 0.6680 0.7456; 0.1598 0.9205 0.7501; 0.3333 0.1709 0.2605; 0.5043 0.4104 0.2616; 0.5105 0.2483 0.5040; 0.5031 0.7512 0.0005; 0.5091 0.9213 0.2550; 0.5051 0.9136 0.7502; 0.8342 0.2505 0.9932; 0.6760 0.0012 0.5080; 0.8347 0.2497 0.5122; 0.6747 0.1640 0.7490; 0.8320 0.4154 0.7507; 0.6635 0.4965 0.9981; 0.8378 0.9130 0.2572; 0.6791 0.4993 0.5067; 0.8328 0.7478 0.5056; 0.6735 0.6674 0.7557; 0.8395 0.9183 0.7458", "Sc": "0.0013 0.1605 0.2465; 0.1604 0.4118 0.2459; 0.9944 0.4973 0.9862; 0.1575 0.7582 0.0019; 0.1542 0.7558 0.4939; 0.3331 0.9992 0.0036; 0.5013 0.2515 0.9974; 0.3344 0.0027 0.4846; 0.3292 0.1637 0.7358; 0.5074 0.4171 0.7362; 0.3356 0.4960 0.0001; 0.3343 0.6722 0.2462; 0.3288 0.4922 0.4919; 0.5138 0.7529 0.5002; 0.3306 0.6719 0.7483; 0.6742 0.9975 0.9907; 0.6698 0.1633 0.2535; 0.8314 0.4181 0.2510; 0.8347 0.7538 0.9942; 0.6696 0.6653 0.2418", "N": "0.9968 0.9880 0.1857; 0.1779 0.2381 0.1851; 0.9932 0.1669 0.4542; 0.1434 0.4102 0.4502; 0.9989 0.0053 0.6934; 0.1474 0.2538 0.6929; 0.9982 0.1677 0.9451; 0.1652 0.4005 0.9424; 0.9975 0.5167 0.1906; 0.1530 0.7591 0.2151; 0.9839 0.6557 0.4495; 0.1472 0.9313 0.4397; 0.9967 0.5000 0.7036; 0.1498 0.7589 0.7017; 0.9989 0.6668 0.9293; 0.1555 0.9296 0.9373; 0.3352 0.0021 0.2215; 0.4914 0.2507 0.2073; 0.3305 0.1874 0.4548; 0.5211 0.4108 0.4548; 0.3341 0.9819 0.6951; 0.5152 0.2396 0.6915; 0.3251 0.1687 0.9393; 0.5089 0.4211 0.9375; 0.3443 0.4917 0.2156; 0.5031 0.7667 0.1908; 0.3344 0.6706 0.4547; 0.5210 0.9266 0.4408; 0.3171 0.4936 0.7005; 0.5173 0.7519 0.7031; 0.3385 0.6741 0.9608; 0.5020 0.9063 0.9366; 0.6751 0.9886 0.1976; 0.8359 0.2507 0.1799; 0.6748 0.1646 0.4596; 0.8340 0.4106 0.4595; 0.6717 0.9984 0.6992; 0.8342 0.2504 0.7001; 0.6778 0.1705 0.9374; 0.8176 0.4100 0.9391; 0.6525 0.4901 0.1858; 0.8453 0.7561 0.2001; 0.6825 0.6572 0.4464; 0.8359 0.9151 0.4504; 0.6845 0.5101 0.6930; 0.8329 0.7529 0.6974; 0.6581 0.6594 0.9483; 0.8499 0.9234 0.9299"}}, "notes_on_the_results": {"doubts": ["The methods disagree widely on the wurtzite phase's d33 with its plane clamped, in pm/V: from 11.09 to 18.03."]}, "run_times": ["one phase's search with PET-MAD, and its r²SCAN+rVV10 relaxations in our DFT code (96 atoms): 173 s on 4 vCPUs (AMD EPYC).", "one phase's search with PET-MAD, and its r²SCAN+rVV10 relaxations in our DFT code (96 atoms): 137 s on 8 vCPUs (AMD EPYC).", "one phase's r²SCAN+rVV10 relaxations in our DFT code as a clamped film, with starts and steps from PET-MAD (96 atoms): 206 s on 4 vCPUs (AMD EPYC).", "r²SCAN+rVV10 relaxations and responses to fields and strains, for 1 phase, in our DFT code (96 atoms): 929 s on 8 vCPUs (AMD EPYC).", "the phases relaxed again in r²SCAN, in our DFT code, with steps from PET-MAD (96 atoms): 117 s on 4 vCPUs (AMD EPYC).", "r²SCAN relaxations and responses to fields and strains, for 1 phase, in our DFT code (96 atoms): 616 s on 8 vCPUs (AMD EPYC).", "the phases relaxed again in PBEsol, in our DFT code, with steps from PET-MAD (96 atoms): 77 s on 4 vCPUs (AMD EPYC).", "PBEsol relaxations and responses to fields and strains, for 1 phase, in our DFT code (96 atoms): 435 s on 8 vCPUs (AMD EPYC).", "the phases relaxed again in LDA, in our DFT code, with steps from PET-MAD (96 atoms): 123 s on 4 vCPUs (AMD EPYC).", "LDA relaxations and responses to fields and strains, for 1 phase, in our DFT code (96 atoms): 420 s on 8 vCPUs (AMD EPYC).", "HSE06 single points in our DFT code, with a search for lower electronic states (96 atoms): 14 s on one H200."]}